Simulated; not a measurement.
{"formula": "RbLiMgBr4", "space_group": "P2_1/m", "property": "effective masses", "method": {"name": "r²SCAN+rVV10 without spin–orbit coupling or phonons, as the bare bands' conductivity masses, averaged over each edge's carriers at 300 K", "program": "The DFT code and BoltzTraP2 26.3.1", "known_error": "In our tests against HSE06 with spin–orbit coupling, r²SCAN's mean masses were 8% off for the electrons of 12 semiconductors and 13% off for the holes of nine, which were mostly too light."}, "notes": ["A carrier's mass is the harmonic mean over directions.", "The distance to the next band is the least at one k-point, among the states within 0.1 eV of the edge.", "Coordinates of k are in the reciprocal axes of the conventional cell.", "The remaining notes are on the crystal's structure and ground state.", "The gap of a halide in r²SCAN+rVV10 is typically 25 to 35% too narrow, by our tests."], "structure": {"cell": {"a": 6.521, "b": 7.52, "c": 8.987, "beta": 103.78}, "sites": [["Rb", "2e", 0.2249, 0.25, 0.074], ["Li", "2e", 0.3097, 0.25, 0.6633], ["Mg", "2e", 0.809, 0.25, 0.6582], ["Br", "2e", 0.4885, 0.25, 0.4455], ["Br", "2e", 0.6409, 0.25, 0.8867], ["Br", "4f", 0.0719, 0.0024, 0.7202]], "relaxed_in": "r²SCAN+rVV10", "starting_structure": "a calculated one from the Alexandria database"}, "values": {"electron_mass_mₑ": 0.37, "electron_masses_by_direction_mₑ": {"at 2° from [101]": 0.35, "along b": 0.37, "at 16° from [10−1]": 0.38}, "electron_density_of_states_mass_mₑ": 0.36, "effective_density_of_conduction_states_at_300_K_per_cm3": 5.4e+18, "conduction_bottom_at": "Γ", "distance_to_the_next_conduction_band_eV": 1.24, "hole_mass_mₑ": 1.6, "hole_masses_by_direction_mₑ": {"along b": 0.6, "at 2° from a": 7.4, "at 2° from the normal to the ab plane": 43}, "hole_density_of_states_mass_mₑ": 3.2, "effective_density_of_valence_states_at_300_K_per_cm3": 1.5e+20, "valence_top_at": "zone-boundary point k = (0, 0, 0.5)", "distance_to_the_next_valence_band_eV": 0.2}, "ground_state": {"method": "r²SCAN+rVV10", "program": "dft", "energy_above_hull_meV_per_atom": 67, "magnetic_order": "none"}, "run_times": {"this_property": ["r²SCAN+rVV10 single point with band energies, 6 runs (14 atoms, 24 k-points): from 7 s (bands at 35 k-points) to 12 s (bands at 217 k-points) on 16 vCPUs, summing to 56 s.", "BoltzTraP2, band interpolation and Boltzmann transport (14 atoms, 4 bands, 520 irreducible k-points): 13 s on 4 vCPUs (AMD EPYC).", "Together these used 16 vCPU-minutes."]}}